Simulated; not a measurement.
{"molecule": "Zn(OH)(dmap)", "what": "The cross section and rate for the ionisation of (1-dimethylamino-2-propoxo)(hydroxo)zinc by electrons, with its polarisability, in the gas", "formula": "C5H13NO2Zn", "ligands": {"OH": "hydroxo", "dmap": "1-dimethylamino-2-propoxo"}, "about": "Each species is calculated as one molecule in vacuum, in its lowest form found. Molecules are chosen to fill series, and some have never been made.", "series": ["The ions of M(OH)(dmap), in the gas", "The ions of Zn(OH)X, in the gas"], "method": {"structure": "The lowest form found of the neutral, a singlet, from starts that the learned potential OrbMol-v2 proposed. It was relaxed in ωB97X-D3(BJ), in PySCF.", "cross_section": "The binary-encounter-Bethe (BEB) model of Kim and Rudd (Phys. Rev. A 50, 3954), a formula with no fitted constant, on the binding and kinetic energies of Hartree–Fock orbitals from PySCF 2.15.1. Those are in def2-TZVP. The level with the largest share (95%) of the orbital that ωB97X-D3(BJ)'s ion lacks is moved to ωB97M-V's vertical ionisation energy, as is any that lies above that, and the others keep Hartree–Fock's energies, which are often too deep. The rates depend strongly on those levels, so they're rougher than the peak. It's the total over all the ions that a collision gives, but leaves out excitation followed by autoionisation. Orbitals of like energies are listed together. Atoms beyond Ne have that basis uncontracted, and SBKJC core potentials, after Huo and Kim (Chem. Phys. Lett. 319, 576). Ionisation from those cores is left out.", "on_G₀W₀'s_levels": "The same sum, on ωB97X-D3(BJ)'s orbitals in that basis, with their binding energies from PySCF's G₀W₀ (density-fitted, by analytic continuation), and with no level moved. Each estimates a band of the photoelectron spectrum, without spin–orbit coupling, though beyond about 20 eV a real band often breaks up into satellites. Levels that DFT puts deeper than 40 eV only keep DFT's energies, and are marked so. A level's make-up is Löwdin's, in the free atoms' orbitals.", "dipole_and_polarisability": "ωB97M-V without its VV10 term, in PySCF, with all electrons in x2c-TZVPPall and diffuse functions. The polarisability is the electronic part alone, from the dipole in small static fields."}, "checks_against_measurements": ["On 13 measured peak cross sections of main-group molecules (etchants, CO2 and halides of Si, Ga, Ge and Sn), BEB on Hartree–Fock's levels is off by a mean of 1.54 Å² (20.6%), and it misses the limits that were set beforehand (20% in values, 50% in their differences, and 85% of those with the right sign). Its mean signed error is -9.8%, and its largest is 3.71 Å². Its differences between related molecules are 38% off, and 10 of the 11 that are clearly not zero have the right sign. On those 13, BEB on G₀W₀'s levels is off by 22.7%, and misses the limits too. On 7 more (alcohols, oxides of nitrogen and C2H2), which are too few to judge, the two are off by 12.5% and 20.6%, or 16.1% and 19.5% with a rough value for SiMe4.", "The rates, and the cross sections away from the peak, aren't checked.", "On 240 measured photoelectron bands up to 20 eV, of 50 small closed-shell molecules with no metal (matched in order), G₀W₀ is off by a mean of 0.24 eV (1.6%) and at most 1.0 eV, which passes the limit of 3% that was set beforehand. On 58 measured first bands of closed shells, many with heavy atoms, G₀W₀ is off by a mean of 0.15 eV (1.3%) and at most 0.5 eV, which passes the limit of 3% that was set beforehand. Radicals' aren't checked.", "On 16 measured polarisabilities (of hydrides, halides, three metallocenes and OsO4), ωB97M-V is off by a mean of 0.31 Å³ (3.6%), which passes the limit of 6% that was set beforehand, as do its trends. It had no case like this one, so this counts as unchecked."], "vertical_ionisation_energy_eV": {"ωB97M-V": 8.85, "PBE0-D3(BJ)": 8.57, "r²SCAN-D4": 8.28, "B2GP-PLYP-D3(BJ)": 8.97}, "Hartree–Fock_orbitals_[binding_eV,kinetic_eV,electrons]": [[10.5, 57.8, 2, "moved to the ionisation energy"], [10.9, 65.0, 2], [11.4, 50.4, 2], [11.8, 61.1, 2], [12.3, 62.8, 2], [13.6, 38.6, 4], [14.1, 42.9, 2], [14.4, 34.6, 2], [14.7, 31.3, 2], [15.4, 36.9, 4], [15.8, 47.7, 4], [16.8, 38.9, 2], [17.6, 40.9, 2], [18.2, 33.8, 2], [18.7, 38.8, 2], [20.5, 151.8, 2], [20.9, 286.3, 8], [21.7, 156.4, 2], [23.0, 45.2, 2], [25.8, 37.5, 2], [26.7, 36.9, 2], [27.8, 42.4, 2], [33.7, 73.4, 2], [34.1, 55.6, 2], [35.1, 58.7, 2], [105.3, 151.0, 6], [157.5, 79.1, 2], [306.3, 436.0, 10], [424.5, 601.9, 2], [557.5, 794.5, 4]], "BEB_cross_section_Å²": {"10 eV": 0.135, "12 eV": 0.503, "15 eV": 1.82, "20 eV": 5.59, "30 eV": 11.9, "50 eV": 18.0, "70 eV": 19.9, "100 eV": 20.1, "200 eV": 16.9, "500 eV": 10.5, "1000 eV": 6.59}, "its_peak": {"eV": 87, "Å²": 20.2}, "BEB_rate_coefficient_for_Maxwellian_electrons_m³_per_s": {"kT = 2 eV": {"value": 3.4e-16, "with_the_methods'_highest_and_lowest_ionisation_energies": [3.3e-16, 4.2e-16]}, "kT = 3 eV": {"value": 2.9e-15, "with_the_methods'_highest_and_lowest_ionisation_energies": [2.8e-15, 3.2e-15]}, "kT = 5 eV": {"value": 2e-14, "with_the_methods'_highest_and_lowest_ionisation_energies": [2e-14, 2.2e-14]}, "kT = 10 eV": {"value": 1.2e-13, "with_the_methods'_highest_and_lowest_ionisation_energies": [1.2e-13, 1.2e-13]}}, "on_G₀W₀'s_levels": {"G₀W₀_levels_[binding_eV,kinetic_eV,electrons,make-up]": [[9.1, 67.3, 2, "74% O 2p"], [9.5, 76.4, 2, "55% O 2p"], [10.4, 61.1, 4, "67% O 2p"], [11.0, 68.7, 2, "63% O 2p"], [12.5, 38.2, 2, "48% C 2p, 32% H 1s"], [12.9, 43.4, 2, "44% C 2p, 28% H 1s"], [13.0, 48.6, 2, "48% C 2p, 24% O 2p"], [13.5, 34.4, 2, "57% C 2p, 31% H 1s"], [13.9, 32.8, 2, "54% C 2p, 36% H 1s"], [14.1, 109.5, 2, "32% O 2p, 22% Zn 3d"], [14.4, 43.0, 2, "53% C 2p, 26% H 1s"], [14.7, 32.8, 2, "58% C 2p, 35% H 1s"], [14.8, 42.2, 2, "45% C 2p, 27% O 2p"], [15.3, 101.3, 2, "39% C 2p, 24% Zn 3d"], [16.0, 204.8, 2, "63% Zn 3d"], [16.2, 262.1, 4, "86% Zn 3d"], [16.4, 229.9, 2, "74% Zn 3d"], [16.5, 169.4, 2, "50% Zn 3d"], [17.0, 147.7, 2, "44% Zn 3d, 25% O 2p"], [17.1, 51.0, 4, "46% C 2p, 20% N 2p"], [19.0, 48.4, 2, "29% C 2p, 24% H 1s"], [20.6, 40.8, 2, "32% H 1s, 28% C 2s"], [22.8, 38.4, 2, "45% C 2s, 27% H 1s"], [23.7, 37.9, 2, "46% C 2s, 30% H 1s"], [24.2, 43.8, 2, "46% C 2s"], [29.0, 62.5, 2, "40% O 2s"], [29.0, 73.9, 2, "76% O 2s"], [29.8, 51.7, 2, "27% N 2s, 27% C 2s"], [89.7, 150.3, 6, "100% Zn 3p", "DFT's"], [136.9, 78.7, 2, "99% Zn 3s", "DFT's"], [280.3, 435.5, 10, "99% C 1s", "DFT's"], [393.5, 601.4, 2, "100% N 1s", "DFT's"], [521.4, 793.9, 4, "100% O 1s", "DFT's"]], "BEB_cross_section_Å²": {"10 eV": 0.121, "12 eV": 0.817, "15 eV": 2.64, "20 eV": 6.99, "30 eV": 13.8, "50 eV": 20.2, "70 eV": 22.1, "100 eV": 22.3, "200 eV": 18.9, "500 eV": 11.9, "1000 eV": 7.44}, "its_peak": {"eV": 86, "Å²": 22.4}, "BEB_rate_coefficient_for_Maxwellian_electrons_m³_per_s": {"kT = 2 eV": 4.6e-16, "kT = 3 eV": 3.8e-15, "kT = 5 eV": 2.6e-14, "kT = 10 eV": 1.4e-13}, "agreement": "Its first level, at 9.15 eV, is 3% above ωB97M-V's vertical ionisation energy. Its peak is 11% above that on Hartree–Fock's levels, and its rate at kT = 3 eV is 33% above theirs."}, "in_ωB97M-V": {"dipole_moment_D": 3.37, "mean_polarisability_Å³": 15.0}, "atoms_in_ωB97X-D3(BJ)_Å": "Zn 0.000 0.000 0.000; O 1.497 -1.001 -0.105; H 2.152 -0.710 -0.745; O -1.261 1.295 -0.322; C -2.311 1.285 0.605; C -3.590 1.815 -0.036; C -2.546 -0.135 1.155; N -1.274 -0.761 1.560; C -1.344 -2.224 1.595; C -0.781 -0.237 2.840; H -2.067 1.949 1.465; H -3.873 1.183 -0.893; H -4.427 1.837 0.683; H -3.422 2.837 -0.408; H -2.968 -0.749 0.343; H -3.269 -0.133 1.994; H -1.674 -2.602 0.617; H -2.048 -2.579 2.371; H -0.342 -2.630 1.799; H -0.691 0.857 2.789; H -1.466 -0.496 3.669; H 0.212 -0.661 3.049", "run_times": ["ωB97X-D3(BJ) relaxations of a neutral species, with its vibrations, and its single points in four functionals and with spin–orbit coupling, and its ions at that structure, its Hartree–Fock orbitals and its dipole in small fields, in PySCF (22 atoms): 1,438 s on 8 vCPUs (Intel Xeon).", "ωB97X-D3(BJ) single points of a neutral and its cation, with the neutral's Hartree–Fock orbitals and G0W0 levels, in PySCF (22 atoms): 444 s on 8 vCPUs (AMD EPYC)."]}